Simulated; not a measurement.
{"formula": "PbVOF5", "space_group": "Pbcm", "property": "phonon spectrum", "method": {"name": "harmonic phonons by finite displacements in r²SCAN", "program": "Our DFT code for the forces and phonopy 4.13 for the interpolation, with our own scripts for the force constants and sums", "known_error": "In our tests of r²SCAN, 11 of 136 crystals with a measured structure had an imaginary mode, and in 7 crystals whose lowest mode was at 20i to 73i cm⁻¹, VASP's lay within 9 cm⁻¹ of it."}, "notes": ["The force constants are from frozen waves at 8 distinct wavevectors, on a superlattice that is at least 9 Å across.", "The LO–TO splitting is from Born charges and ε∞ found by perturbation theory in our DFT code with r²SCAN.", "The optical frequencies at Γ are without the shift of the longitudinal modes.", "The zone's boundary is listed only where a wave doubles the cell.", "The dispersion's lines are in the reciprocal axes of the conventional cell, and run from Γ up to the wave that doubles the primitive cell. A point with * is interpolated, which is least sure for the lowest branches, and can make a real mode imaginary. At ζ = 0 the longitudinal modes have their shift for that direction. On a superlattice under 10 Å across, a low mode with * can be off by half or more, as one was in our test of HfVGe. Only the lowest and the highest modes are listed, and … stands for the rest.", "A negative frequency is an imaginary one.", "Wavevectors q are in the reciprocal axes of the conventional cell.", "The vibrations are calculated without spin–orbit coupling, which can shift them with such heavy atoms.", "The remaining notes are on the crystal's structure and ground state.", "In our tests on thirteen oxides of pentavalent V, the gap in r²SCAN was from 13% narrower than the measured one to 30% wider, and more often wider."], "caution": "Some of these results are doubtful; see the notes after them.", "values": {"has_imaginary_modes": true, "most_imaginary_frequency_cm-1": -25, "most_imaginary_at": "q = (1/2, 0, 0)", "highest_frequency_cm-1": 1100, "optical_frequencies_at_gamma_cm-1": [26, 28, 48, 48, 49, 50, 51, 55, 58, 60, 62, 63, 73, 73, 77, 80, 83, 83, 87, 96, 100, 102, 105, 106, 108, 108, 110, 114, 119, 125, 133, 134, 166, 190, 190, 190, 190, 191, 200, 209, 209, 218, 225, 238, 242, 248, 253, 254, 264, 277, 282, 287, 290, 294, 294, 302, 306, 306, 309, 318, 322, 334, 334, 335, 336, 339, 339, 340, 340, 341, 346, 356, 360, 435, 439, 475, 495, 528, 529, 536, 558, 559, 565, 587, 592, 598, 605, 637, 669, 1065, 1066, 1073, 1083], "highest_longitudinal_frequency_at_gamma_cm-1": 1100, "frequencies_at_zone_boundary_cm-1": {"q = (1/2, 0, 0)": [-25, 28, 31, 41, 42, 46, 50, 52, 55, 56, 56, 67, 68, 72, 74, 75, 82, 85, 86, 90, 96, 98, 99, 104, 104, 105, 108, 110, 119, 124, 127, 132, 135, 140, 142, 155, 172, 176, 176, 180, 192, 197, 209, 212, 227, 231, 233, 241, 243, 247, 265, 281, 285, 286, 288, 293, 297, 298, 300, 302, 307, 323, 323, 326, 329, 330, 330, 334, 335, 337, 338, 340, 342, 355, 371, 381, 428, 446, 458, 502, 529, 538, 545, 545, 548, 568, 588, 591, 593, 605, 606, 626, 1071, 1073, 1079, 1090], "q = (0, 1/2, 0)": [22, 22, 24, 24, 38, 38, 47, 47, 51, 51, 56, 56, 65, 65, 67, 67, 75, 75, 86, 86, 95, 95, 96, 96, 99, 99, 102, 102, 109, 109, 116, 116, 147, 147, 153, 153, 189, 189, 192, 192, 196, 196, 209, 209, 222, 222, 246, 246, 249, 249, 260, 260, 283, 283, 291, 291, 292, 292, 306, 306, 309, 309, 320, 320, 335, 335, 336, 336, 340, 340, 340, 340, 344, 344, 358, 358, 450, 450, 462, 462, 542, 542, 545, 545, 589, 589, 602, 602, 627, 627, 633, 633, 1069, 1069, 1082, 1082], "q = (0, 0, 1/2)": [25, 25, 26, 26, 41, 41, 47, 47, 51, 51, 59, 59, 68, 68, 74, 74, 78, 78, 85, 85, 91, 91, 96, 96, 103, 103, 104, 104, 106, 106, 117, 117, 146, 146, 166, 166, 186, 186, 187, 187, 215, 215, 218, 218, 227, 227, 227, 227, 257, 257, 257, 257, 280, 280, 290, 290, 293, 293, 298, 298, 326, 326, 328, 328, 331, 331, 335, 335, 337, 337, 342, 342, 347, 347, 349, 349, 452, 452, 462, 462, 546, 546, 547, 547, 578, 578, 598, 598, 619, 619, 665, 665, 1065, 1065, 1077, 1077], "q = (1/2, 1/2, 0)": [27, 27, 35, 35, 36, 36, 45, 45, 56, 56, 67, 67, 69, 69, 79, 79, 83, 83, 91, 91, 94, 94, 102, 102, 103, 103, 114, 114, 115, 115, 132, 132, 138, 138, 147, 147, 174, 174, 182, 182, 189, 189, 209, 209, 229, 229, 236, 236, 245, 245, 276, 276, 282, 282, 290, 290, 299, 299, 304, 304, 309, 309, 324, 324, 330, 330, 335, 335, 338, 338, 339, 339, 344, 344, 374, 374, 442, 442, 470, 470, 535, 535, 554, 554, 572, 572, 581, 581, 601, 601, 607, 607, 1075, 1075, 1081, 1081], "q = (0, 1/2, 1/2)": [28, 28, 28, 28, 41, 41, 41, 41, 49, 49, 49, 49, 72, 72, 72, 72, 84, 84, 84, 84, 89, 89, 89, 89, 106, 106, 106, 106, 114, 114, 114, 114, 152, 152, 152, 152, 187, 187, 187, 187, 214, 214, 214, 214, 225, 225, 225, 225, 259, 259, 259, 259, 285, 285, 285, 285, 296, 296, 296, 296, 327, 327, 327, 327, 332, 332, 332, 332, 340, 340, 340, 340, 348, 348, 348, 348, 464, 464, 464, 464, 535, 535, 535, 535, 595, 595, 595, 595, 633, 633, 633, 633, 1073, 1073, 1073, 1073], "q = (1/2, 0, 1/2)": [37, 37, 41, 41, 49, 49, 51, 51, 52, 52, 63, 63, 72, 72, 72, 72, 82, 82, 90, 90, 92, 92, 93, 93, 106, 106, 110, 110, 125, 125, 134, 134, 137, 137, 142, 142, 173, 173, 184, 184, 212, 212, 212, 212, 220, 220, 220, 220, 258, 258, 261, 261, 286, 286, 287, 287, 297, 297, 306, 306, 327, 327, 328, 328, 332, 332, 334, 334, 335, 335, 338, 338, 350, 350, 365, 365, 452, 452, 453, 453, 541, 541, 549, 549, 571, 571, 590, 590, 600, 600, 604, 604, 1072, 1072, 1084, 1084], "q = (1/2, 1/2, 1/2)": [38, 38, 38, 38, 46, 46, 46, 46, 62, 62, 62, 62, 72, 72, 72, 72, 82, 82, 82, 82, 95, 95, 95, 95, 109, 109, 109, 109, 129, 129, 129, 129, 140, 140, 140, 140, 178, 178, 178, 178, 210, 210, 210, 210, 219, 219, 219, 219, 261, 261, 261, 261, 286, 286, 286, 286, 302, 302, 302, 302, 327, 327, 327, 327, 335, 335, 335, 335, 336, 336, 336, 336, 356, 356, 356, 356, 456, 456, 456, 456, 540, 540, 540, 540, 584, 584, 584, 584, 601, 601, 601, 601, 1078, 1078, 1078, 1078]}, "dispersion_cm-1": {"(ζ, 0, 0)": {"ζ = 0": [0, 0, 0, 26, 28, 48, 48, 49, 51, 51, 55, 58, 60, 62, 63, 73, 77, "…", 677, 1065, 1066, 1073, 1100], "ζ = 1/4*": [-16, 19, 30, 36, 37, 44, 47, 47, 52, 55, 57, 64, 66, 72, 78, "…", 652, 1068, 1069, 1076, 1095], "ζ = 1/2": [-25, 28, 31, 41, 42, 46, 50, 52, 55, 56, 56, 67, 68, 72, 74, "…", 626, 1071, 1073, 1079, 1090]}, "(0, ζ, 0)": {"ζ = 0": [0, 0, 0, 26, 28, 48, 48, 49, 51, 52, 55, 58, 60, 62, 63, 73, 73, "…", 669, 1065, 1073, 1080, 1083], "ζ = 1/4*": [9, 17, 25, 26, 30, 42, 45, 47, 50, 52, 54, 59, 64, 65, 65, "…", 657, 1066, 1072, 1081, 1082], "ζ = 1/2": [22, 22, 24, 24, 38, 38, 47, 47, 51, 51, 56, 56, 65, 65, 67, 67, 75, 75, 86, 86, 95, 95, 96, 96, 99, 99, 102, 102, 109, 109, "…", 602, 602, 627, 627, 633, 633, 1069, 1069, 1082, 1082]}, "(0, 0, ζ)": {"ζ = 0": [0, 0, 0, 26, 30, 48, 48, 49, 51, 51, 55, 60, 62, 62, 63, 73, 73, "…", 669, 1065, 1066, 1073, 1083], "ζ = 1/4*": [12, 18, 26, 36, 40, 42, 43, 45, 51, 51, 52, 59, 62, 64, 68, "…", 668, 1065, 1066, 1074, 1081], "ζ = 1/2": [25, 25, 26, 26, 41, 41, 47, 47, 51, 51, 59, 59, 68, 68, 74, 74, 78, 78, 85, 85, 91, 91, 96, 96, 103, 103, 104, 104, 106, 106, "…", 598, 598, 619, 619, 665, 665, 1065, 1065, 1077, 1077]}}, "density_of_states": {"bin_width_cm-1": 100, "percent_of_modes": [25, 18, 18, 19, 4, 8, 4, 0, 0, 0, 4], "percent_imaginary": 0.1}, "mean_frequency_cm-1": null, "zero_point_energy_meV_per_atom": null, "vibrational_entropy_J_per_K_mol_atoms": null, "isochoric_heat_capacity_J_per_K_mol_atoms": null}, "structure": {"cell": {"a": 4.858, "b": 9.795, "c": 9.361}, "sites": [["Pb", "4c", 0.029, 0.25, 0], ["V", "4d", 0.4043, 0.5485, 0.25], ["O", "4d", 0.3486, 0.9459, 0.25], ["F", "4d", 0.0581, 0.6857, 0.25], ["F", "8e", 0.1915, 0.0314, 0.6106], ["F", "8e", 0.479, 0.1695, 0.1128]], "relaxed_in": "r²SCAN", "starting_structure": "a calculated one from the Materials Project"}, "ground_state": {"method": "r²SCAN", "program": "our DFT code", "energy_above_hull_meV_per_atom": 0, "magnetic_order": "none"}, "notes_on_the_results": {"notes": ["There are imaginary modes at 1 of the 8 wavevectors that were calculated. The lowest calculated mode is 25i cm⁻¹ at q = (1/2, 0, 0). It has 44% of its kinetic energy on F, 32% on O and 15% on V. O moves furthest. So the crystal would distort at 0 K, unless zero-point motion prevents it. Heat can make such a structure stable, which harmonic phonons can't show.", "The sums over the modes don't count as values, since they need every mode to be real. With every imaginary mode, which is 0.1% of all, taken as a real one of the same size, the sums over the zone give a mean frequency of 285 cm⁻¹, a zero-point energy of 53.0 meV per atom, and at 298 K an entropy of 28.4 and a heat capacity of 20.6 J/(K·mol of atoms). The lowest gap in the spectrum runs from 381 to 428 cm⁻¹."]}, "run_times": {"this_property": ["Our DFT code, r²SCAN single point, 119 runs: from 18 s (32 atoms, 64 k-points) to 71 s (64 atoms, 32 k-points) on 16 vCPUs (AMD EPYC), summing to 93 min.", "Our DFT code, r²SCAN DFPT permittivity and Born charges with their ground state (32 atoms, 32 k-points, further k-points of its own for the field's response): 56 s on 16 vCPUs (AMD EPYC).", "phonopy, phonon spectrum and thermal properties from given force constants (32 atoms): 8 s on 4 vCPUs (AMD EPYC).", "phonopy, phonon density of states from given force constants (32 atoms): 3 s on 4 vCPUs (AMD EPYC).", "phonopy, phonon dispersion from given force constants (32 atoms): 2 s on 4 vCPUs (AMD EPYC).", "Together these used 25 vCPU-hours."]}}